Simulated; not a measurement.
{"material": "amorphous Ga₂₉In₂₉Sn₂₈Hf₁₄ oxide", "family": "amorphous oxide semiconductors", "design": {"base": "Ga", "second": "In", "second_percent": 29, "third": "Hf", "third_percent": 14, "fourth": "Sn", "fourth_percent": 28}, "nominal_atomic_percent": {"Ga": 10.7, "Hf": 5.17, "In": 10.7, "O": 63.1, "Sn": 10.33}, "method": "One cell of this glass, which learned potentials quenched from the melt and DFT then relaxed. One cell's values scatter about the glass's. Springs kept the hot anions from pairing. So fast a quench leaves more disorder than a real glass has, and the composition may really crystallise or unmix. VASP then calculated the cells in r²SCAN+rVV10 at one k-point, without spin. A cell counts as relaxed if no force is over 0.15 eV/Å. A learned potential proposes how the ions follow a strain or a field, and directions in which it slides are pinned. That can leave one cell's modulus a fifth too high. The moduli are Voigt's averages, an upper bound. Neighbours are counted within 1.32 times the cation's usual distance to its three nearest anions, and their means are over the cations. The mean bond length averages each kind of bond's median. The formation energy is from the elements' crystals and molecules, whose runs had their own cutoff and k-meshes, with no correction. The electrons' responses are plain r²SCAN's. ε∞ is from our DFT code, by perturbation theory on a 3×3×3 mesh, with the cells as VASP had relaxed them. The ions' part of κ is VASP's, with Born charges from a finite field at one k-point. The spectrum is VASP's, of independent electrons on a 3×3×3 mesh, with the empty bands raised by HSE06's shift. Tauc's line is fitted where α is 30,000 to 200,000 per cm, and no gap is given where it ends well below the cells' lowest transitions. The index is at 633 nm, from our DFT code's ε∞, with that spectrum's dispersion.", "check_against_measurements": {"summary": "Against measurements on dense films and bulk glasses of oxides and oxynitrides, this method's mean error, and its root-mean-square error in a change, were: density 1% low and 5% (45 cases); Young's modulus 18% low and 21% (29 cases); index 1% high and 3% (34 cases); dielectric constant κ 3% low and 37% (76 cases); Tauc gap 13% low and 23% (31 cases, and 1 with no value). Over amorphous materials of all sorts, they were 1% high and 2% for 50 bond lengths, and 1% high and 13% for 53 coordination numbers. No formation energy or thermal conductivity was compared. Those cases had ε∞ from VASP's finite field at one k-point, so the index and κ with our DFT code's ε∞ haven't been compared with measurements.", "properties": {"density": {"bar": "met", "least_change_taken_as_resolved": "12%"}, "Young's modulus": {"bar": "missed, with an error in a change of 21% (23% among films), against a bar of 11% and 64% for predicting no change", "least_change_taken_as_resolved": "26%"}, "refractive index": {"bar": "missed, with an error in a change of 4.1% among films, against a bar of 3.5% and 19% for predicting no change", "least_change_taken_as_resolved": "7%"}, "dielectric constant κ": {"bar": "missed, with an error in a change of 37% (45% among films), against a bar of 15% and 90% for predicting no change", "least_change_taken_as_resolved": "57%"}, "mean bond length": {"bar": "missed, with an error in a change of 2.7% among films, against a bar of 2% and 22% for predicting no change", "least_change_taken_as_resolved": "4%"}, "mean coordination number": {"bar": "missed, with an error in a change of 13% (15% among films), against a bar of 10% and 69% for predicting no change", "least_change_taken_as_resolved": "17%"}}}, "atoms_in_the_cell": {"Ga": 11, "Hf": 5, "In": 11, "O": 63, "Sn": 10}, "density_g_per_cm3": 6.656, "youngs_modulus_gpa": 109.414, "mean_coordination": 5.459, "mean_bond_length_angstrom": 2.056, "formation_energy_ev_per_atom": -2.108, "static_dielectric_constant": 13.384, "refractive_index": 2.059, "bulk_modulus_gpa": 104.794, "shear_modulus_gpa": 41.258, "electronic_dielectric_constant": 4.074, "hse06_gap_between_levels_at_gamma_ev": 2.988, "failures": [], "structure_from_the_learned_potential": {"cubic_cell_side_angstrom": 10.865, "positions_angstrom": {"Ga": [[5.297, 4.15, 8.799], [1.511, 1.526, 1.319], [2.677, 6.417, 4.495], [0.787, 8.204, 9.787], [7.396, 7.686, 10.079], [9.717, 3.666, 1.891], [3.293, 9.997, 0.08], [5.854, 4.995, 5.019], [1.029, 6.277, 1.474], [7.656, 3.072, 4.156], [2.988, 5.174, 7.103]], "Hf": [[3.943, 6.872, 10.61], [8.009, 5.092, 7.573], [2.38, 1.113, 5.159], [2.596, 2.204, 8.733], [1.965, 9.497, 3.029]], "In": [[2.864, 9.849, 7.824], [7.489, 10.2, 7.43], [8.366, 2.547, 9.931], [9.59, 5.599, 10.272], [3.392, 3.756, 0.715], [5.235, 7.387, 7.663], [10.534, 5.721, 4.743], [7.632, 0.044, 3.796], [10.761, 9.095, 6.167], [8.608, 10.358, 0.21], [10.491, 1.863, 4.027]], "O": [[2.85, 2.328, 2.35], [10.741, 2.138, 1.941], [7.096, 3.638, 8.765], [7.721, 6.054, 0.262], [9.425, 3.817, 3.697], [0.621, 1.716, 7.971], [1.107, 0.432, 3.681], [6.714, 4.599, 3.384], [7.525, 8.575, 1.007], [7.444, 5.74, 5.657], [8.667, 1.55, 4.845], [4.228, 2.071, 4.686], [9.643, 4.48, 6.265], [4.885, 4.924, 10.418], [4.106, 8.745, 6.561], [0.489, 8.743, 4.191], [10.529, 5.077, 1.209], [6.109, 7.766, 4.088], [4.412, 10.138, 9.359], [6.567, 3.321, 5.738], [7.188, 1.083, 0.047], [1.657, 5.899, 5.972], [0.659, 8.126, 1.761], [3.48, 1.074, 7.074], [9.048, 6.871, 3.432], [3.266, 8.082, 3.916], [1.646, 10.418, 6.136], [8.443, 6.636, 8.746], [6.381, 1.066, 8.029], [0.874, 8.954, 8.067], [5.828, 10.065, 3.021], [9.747, 7.245, 6.061], [5.305, 6.434, 1.533], [7.607, 9.469, 9.4], [6.01, 5.498, 7.65], [2.0, 0.243, 9.355], [1.911, 10.574, 1.252], [2.592, 8.413, 10.074], [4.511, 0.51, 0.86], [5.607, 7.576, 9.713], [6.694, 1.768, 3.139], [9.563, 10.484, 7.263], [6.878, 8.352, 6.687], [1.788, 4.023, 8.073], [8.73, 9.344, 4.613], [1.91, 2.595, 10.657], [0.518, 6.538, 10.285], [0.988, 2.642, 5.454], [6.111, 10.85, 5.623], [1.288, 5.844, 3.359], [5.191, 3.287, 1.577], [9.635, 3.999, 8.823], [9.747, 1.079, 10.097], [2.675, 5.707, 0.887], [3.518, 6.352, 8.443], [3.504, 10.62, 3.929], [9.201, 10.382, 2.241], [4.449, 2.42, 9.642], [10.401, 9.452, 10.265], [4.164, 3.531, 7.404], [4.054, 8.588, 1.171], [8.168, 3.566, 0.914], [4.165, 5.586, 5.361]], "Sn": [[5.311, 1.848, 6.411], [6.504, 4.808, 1.323], [0.094, 3.445, 7.236], [9.832, 8.598, 2.856], [7.935, 7.564, 5.132], [5.543, 0.77, 9.94], [4.869, 9.33, 4.796], [10.836, 10.852, 8.834], [4.749, 1.554, 2.647], [5.849, 8.276, 2.05]]}}, "structure_relaxed_by_dft": {"cubic_cell_side_angstrom": 10.848, "positions_angstrom": {"Ga": [[5.271, 4.178, 8.782], [1.491, 1.517, 1.305], [2.646, 6.41, 4.476], [0.79, 8.186, 9.776], [7.419, 7.661, 10.076], [9.676, 3.635, 1.871], [3.299, 9.986, 0.079], [5.836, 5.011, 5.035], [1.012, 6.259, 1.447], [7.64, 3.086, 4.166], [2.975, 5.177, 7.08]], "Hf": [[3.946, 6.869, 10.61], [7.997, 5.06, 7.533], [2.389, 1.124, 5.14], [2.586, 2.215, 8.713], [1.955, 9.475, 3.015]], "In": [[2.868, 9.829, 7.815], [7.484, 10.195, 7.436], [8.333, 2.523, 9.887], [9.578, 5.552, 10.23], [3.381, 3.745, 0.725], [5.248, 7.39, 7.673], [10.491, 5.704, 4.711], [7.623, 0.059, 3.808], [10.753, 9.084, 6.146], [8.61, 10.348, 0.224], [10.462, 1.837, 4.011]], "O": [[2.823, 2.322, 2.363], [10.696, 2.104, 1.923], [7.071, 3.659, 8.764], [7.736, 6.047, 0.288], [9.407, 3.811, 3.683], [0.63, 1.699, 7.936], [1.107, 0.425, 3.675], [6.683, 4.599, 3.382], [7.559, 8.563, 1.051], [7.459, 5.732, 5.629], [8.651, 1.56, 4.877], [4.228, 2.096, 4.69], [9.614, 4.459, 6.233], [4.905, 4.929, 10.427], [4.107, 8.724, 6.556], [0.477, 8.722, 4.166], [10.51, 5.036, 1.186], [6.095, 7.744, 4.106], [4.436, 10.12, 9.342], [6.568, 3.334, 5.765], [7.179, 1.07, 0.055], [1.618, 5.904, 5.965], [0.659, 8.117, 1.741], [3.482, 1.064, 7.06], [9.017, 6.87, 3.415], [3.259, 8.082, 3.914], [1.664, 10.386, 6.102], [8.424, 6.6, 8.72], [6.392, 1.088, 8.041], [0.87, 8.944, 8.052], [5.838, 10.039, 3.025], [9.743, 7.233, 6.048], [5.296, 6.424, 1.544], [7.631, 9.442, 9.398], [5.988, 5.485, 7.575], [2.013, 0.254, 9.34], [1.905, 10.55, 1.245], [2.605, 8.401, 10.041], [4.508, 0.514, 0.872], [5.622, 7.566, 9.721], [6.679, 1.771, 3.149], [9.551, 10.473, 7.254], [6.878, 8.355, 6.687], [1.77, 4.017, 8.047], [8.718, 9.341, 4.608], [1.895, 2.597, 10.632], [0.515, 6.511, 10.262], [0.983, 2.641, 5.427], [6.092, 10.844, 5.63], [1.267, 5.829, 3.336], [5.178, 3.265, 1.577], [9.605, 3.966, 8.765], [9.734, 1.085, 10.074], [2.681, 5.701, 0.888], [3.534, 6.318, 8.455], [3.516, 10.626, 3.901], [9.201, 10.411, 2.255], [4.428, 2.436, 9.646], [10.403, 9.446, 10.278], [4.138, 3.514, 7.399], [4.058, 8.574, 1.179], [8.126, 3.54, 0.892], [4.124, 5.573, 5.354]], "Sn": [[5.31, 1.856, 6.419], [6.486, 4.792, 1.317], [0.09, 3.424, 7.195], [9.799, 8.596, 2.826], [7.932, 7.566, 5.135], [5.525, 0.792, 9.94], [4.862, 9.318, 4.795], [10.827, 10.831, 8.822], [4.73, 1.549, 2.659], [5.86, 8.254, 2.065]]}}, "run_times": ["r²SCAN response to a field in our DFT code, 3 runs (100 to 103 atoms): 33 to 35 s each on one H100."]}